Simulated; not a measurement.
{"material": "CuAu(101) on Pd₂Si(11−21) (Fe₂P structure)", "family": "metal films on silicides and a germanide", "design": {"metal": "CuAu(101)", "substrate": "Pd2Si(11-21)"}, "interface": "CuAu(101) on Pd₂Si(11−21) (Fe₂P structure)", "metal_structure": "L1₀", "model": "A clean film on a clean face, at 0 K. It is strained to a common cell with at least six of its atoms to a layer, and never to a smaller one or a multiple of that, even where the two lattices match, so it usually meets the face at many different sites. The work of adhesion is the work to part them, or twice the metal's surface energy if that is less. The contact angle follows from it by the Young–Dupré equation.", "method": "r²SCAN+rVV10 with PAW at 450 eV, in the DFT code. The learned potential PET-MAD searched for the face's reconstruction and the film's placing, and DFT relaxed the lowest that it found, with the ceramic's lower half held and the film's outer layers rigid. There is no dipole correction. Each material's crystal and surface energy, and an insulator's band edges, were calculated once beforehand, and aren't among this design's timed runs.", "check_against_measurements": {"summary": "No measurement of wetting was found for these crystals, so the values are unchecked. On insulating oxides and halides, the same method's changes were 0.73 J/m² off, against 0.84 for predicting none.", "properties": {}}, "warnings": ["The film is perfectly ordered, and none of its elements is let gather at a face. Its contact angle is only formal."], "work_of_adhesion_J_per_m2": 2.71, "work_to_part_J_per_m2": 2.71, "work_to_part_before_sides_relax_J_per_m2": 2.94, "work_to_part_by_PET_MAD_J_per_m2": 2.18, "given_back_as_sides_relax_J_per_m2": {"film": 0.11, "ceramic": 0.11}, "contact_angle_degrees": 22, "metal_surface_energy_J_per_m2": 1.41, "ceramic_surface_energy_mean_of_both_faces_J_per_m2": 1.76, "first_layer_above_highest_ceramic_atom_angstrom": 1.91, "first_layer_to_nearest_ceramic_atom": {"Au–Si": {"least_angstrom": 2.45, "mean_angstrom": 2.87, "film_atoms": 4, "film_atoms_near_the_least": 2, "near_means_within_angstrom": 0.35}, "Au–Pd": {"least_angstrom": 2.72, "mean_angstrom": 2.82, "film_atoms": 4, "film_atoms_near_the_least": 4, "near_means_within_angstrom": 0.35}, "Cu–Si": {"least_angstrom": 2.37, "mean_angstrom": 2.76, "film_atoms": 4, "film_atoms_near_the_least": 3, "near_means_within_angstrom": 0.35}, "Cu–Pd": {"least_angstrom": 2.65, "mean_angstrom": 2.69, "film_atoms": 4, "film_atoms_near_the_least": 4, "near_means_within_angstrom": 0.35}}, "in_the_top_angstrom_of_a_cell_of_the_bare_face": "3 Si and 6 Pd", "area_angstrom2": 53.1, "film_principal_strains": [0.0465, -0.0168], "angle_as_laid_between_film_shortest_in_plane_bond_and_face_shortest_repeat_degrees": 19.2, "k_mesh": [4, 4, 1], "crystals": ["Pd₂Si is indexed in P-62m, with a = 6.460 Å, c = 3.479 Å, as DFT relaxed it. It started from the Crystallography Open Database's entry 9017376, which PET-MAD relaxed first.", "CuAu is indexed in P4/mmm, with a = 2.845 Å, c = 3.533 Å, as DFT relaxed it. It started from the Crystallography Open Database's entry 9004223, which PET-MAD relaxed first."], "structure_relaxed_by_PET_MAD": {"cell_angstrom": [[-1.195, 7.239, 0.0], [-7.337, 0.0, 0.0], [0.0, 0.0, 27.762]], "elements": ["Si", "Pd", "Pd", "Pd", "Pd", "Pd", "Pd", "Si", "Si", "Si", "Pd", "Pd", "Pd", "Pd", "Pd", "Pd", "Si", "Si", "Si", "Pd", "Pd", "Pd", "Pd", "Pd", "Pd", "Si", "Si", "Si", "Pd", "Pd", "Pd", "Pd", "Pd", "Pd", "Si", "Si", "Cu", "Cu", "Cu", "Cu", "Au", "Au", "Au", "Au", "Cu", "Cu", "Cu", "Cu", "Au", "Au", "Au", "Au", "Cu", "Cu", "Cu", "Cu", "Au", "Au", "Au", "Au", "Cu", "Cu", "Cu", "Cu", "Au", "Au", "Au", "Au"], "positions_angstrom": [[-2.716, 5.429, 5.525], [-1.208, 7.215, 5.5], [-5.595, 2.074, 5.972], [-5.034, 4.941, 5.963], [-2.824, 3.063, 5.966], [-2.591, 0.247, 6.527], [-7.85, 4.726, 6.533], [-0.731, 2.037, 6.469], [-6.381, 6.849, 6.421], [-4.485, 3.353, 7.716], [-2.925, 5.198, 7.933], [-7.305, 0.107, 8.315], [-6.812, 2.895, 8.343], [-4.584, 0.98, 8.31], [-2.254, 2.586, 8.727], [-5.613, 5.437, 8.727], [-3.669, 7.206, 8.978], [-0.825, 4.793, 8.978], [-6.18, 1.383, 10.143], [-4.591, 3.239, 10.232], [-2.798, 5.342, 10.769], [-1.164, 0.909, 10.737], [-7.454, 6.257, 10.704], [-7.343, 3.46, 11.1], [-3.936, 0.578, 11.06], [-5.259, 5.287, 11.337], [-2.493, 2.888, 11.386], [-1.667, 6.65, 12.658], [-6.238, 1.246, 12.651], [-4.515, 3.454, 13.083], [-3.952, 6.251, 13.254], [-1.803, 4.353, 13.276], [-6.694, 5.741, 13.295], [-1.644, 1.578, 13.354], [-7.011, 3.278, 13.613], [-4.071, 0.974, 13.547], [-11.815, 12.128, 15.469], [-13.987, 14.011, 15.509], [-14.921, 8.576, 15.384], [-9.649, 10.351, 15.578], [-10.21, 7.518, 15.757], [-12.234, 9.475, 15.612], [-14.38, 11.32, 15.625], [-16.626, 13.057, 15.68], [-10.582, 13.59, 17.914], [-11.561, 8.21, 17.885], [-13.672, 9.995, 17.833], [-15.782, 11.793, 17.861], [-13.195, 12.713, 17.793], [-14.14, 7.288, 17.762], [-16.26, 9.074, 17.784], [-11.074, 10.889, 17.806], [-12.511, 11.356, 20.046], [-14.644, 13.165, 20.046], [-15.582, 7.736, 20.046], [-10.378, 9.546, 20.046], [-12.042, 14.07, 20.046], [-12.98, 8.641, 20.046], [-15.113, 10.451, 20.046], [-9.909, 12.26, 20.046], [-11.303, 12.78, 22.262], [-12.241, 7.35, 22.262], [-14.374, 9.16, 22.262], [-16.507, 10.97, 22.262], [-13.905, 11.875, 22.262], [-16.038, 13.684, 22.262], [-9.639, 8.255, 22.262], [-11.772, 10.065, 22.262]]}, "structure_relaxed_by_DFT": {"cell_angstrom": [[-1.195, 7.239, 0.0], [-7.337, 0.0, 0.0], [0.0, 0.0, 27.762]], "elements": ["Si", "Pd", "Pd", "Pd", "Pd", "Pd", "Pd", "Si", "Si", "Si", "Pd", "Pd", "Pd", "Pd", "Pd", "Pd", "Si", "Si", "Si", "Pd", "Pd", "Pd", "Pd", "Pd", "Pd", "Si", "Si", "Si", "Pd", "Pd", "Pd", "Pd", "Pd", "Pd", "Si", "Si", "Cu", "Cu", "Cu", "Cu", "Au", "Au", "Au", "Au", "Cu", "Cu", "Cu", "Cu", "Au", "Au", "Au", "Au", "Cu", "Cu", "Cu", "Cu", "Au", "Au", "Au", "Au", "Cu", "Cu", "Cu", "Cu", "Au", "Au", "Au", "Au"], "positions_angstrom": [[-2.716, 5.429, 5.525], [-1.208, 7.215, 5.5], [-5.595, 2.074, 5.972], [-5.034, 4.941, 5.963], [-2.824, 3.063, 5.966], [-2.591, 0.247, 6.527], [-7.85, 4.726, 6.533], [-0.731, 2.037, 6.469], [-6.381, 6.849, 6.421], [-4.485, 3.353, 7.716], [-2.925, 5.198, 7.933], [-7.305, 0.107, 8.315], [-6.812, 2.895, 8.343], [-4.584, 0.98, 8.31], [-2.254, 2.586, 8.727], [-5.613, 5.437, 8.727], [-3.669, 7.206, 8.978], [-0.825, 4.793, 8.978], [-6.18, 1.378, 10.127], [-4.591, 3.231, 10.205], [-2.814, 5.338, 10.756], [-1.162, 0.914, 10.712], [-7.463, 6.259, 10.689], [-7.335, 3.459, 11.107], [-3.938, 0.564, 11.061], [-5.287, 5.258, 11.312], [-2.503, 2.884, 11.34], [-1.711, 6.623, 12.619], [-6.296, 1.205, 12.609], [-4.522, 3.419, 13.031], [-3.994, 6.217, 13.21], [-1.83, 4.328, 13.227], [-6.725, 5.683, 13.254], [-1.739, 1.56, 13.3], [-7.042, 3.23, 13.592], [-4.156, 0.92, 13.535], [-11.828, 12.111, 15.381], [-13.988, 13.998, 15.442], [-14.881, 8.59, 15.336], [-9.642, 10.35, 15.501], [-10.211, 7.494, 15.69], [-12.187, 9.486, 15.531], [-14.375, 11.339, 15.546], [-16.644, 13.047, 15.619], [-10.536, 13.638, 17.839], [-11.532, 8.257, 17.794], [-13.63, 10.027, 17.72], [-15.737, 11.819, 17.766], [-13.162, 12.744, 17.682], [-14.111, 7.312, 17.654], [-16.234, 9.101, 17.672], [-11.041, 10.927, 17.695], [-12.512, 11.35, 19.907], [-14.645, 13.16, 19.907], [-15.584, 7.73, 19.907], [-10.379, 9.54, 19.907], [-12.043, 14.064, 19.907], [-12.981, 8.635, 19.907], [-15.114, 10.445, 19.907], [-9.91, 12.255, 19.907], [-11.304, 12.774, 22.123], [-12.242, 7.344, 22.123], [-14.375, 9.154, 22.123], [-16.508, 10.964, 22.123], [-13.906, 11.869, 22.123], [-16.039, 13.679, 22.123], [-9.64, 8.249, 22.123], [-11.773, 10.059, 22.123]]}, "run_times": ["search of a film's placings with PET-MAD (68 atoms): 63 s on 16 vCPUs (AMD EPYC).", "r²SCAN+rVV10 relaxation of a slab, 5 runs (32 to 68 atoms): 50 to 170 s each on 16 vCPUs (AMD EPYC, Intel Xeon)."]}